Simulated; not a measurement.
{"formula": "ZrTi2In4", "space_group": "I4/mmm", "property": "magnetocrystalline anisotropy and orbital moments", "method": {"name": "r²SCAN with spin–orbit coupling, in the projected form, by second variation, summed by tetrahedra", "program": "dft", "known_error": "On 20 ferromagnetic metals in our tests, given their measured structures and orders, it had the measured easy direction for 16 and the anisotropy constant within a factor of two for 10, but another order can reverse its sign. r²SCAN has no unique form for spins that can tilt. On 60 random magnets with small cells, in the DFT code but with smearing, older PAW data and coarser k-meshes, the spin–orbit part in its multicollinear form, which we trust less, differed from the projected form's by a median of 21%, and had the other sign for 6. In the projected form, second variation came within 10% of self-consistent runs for 56 of the 58 of those that had both."}, "notes": ["The anisotropy is for 0 K, and includes the dipolar energy. We haven't tested the orbital moments against measurements."], "caution": "The crystal's structure or ground state is in some doubt; see the notes after the results.", "values": {"anisotropy_constant_MJ_per_m3": 0.16, "anisotropy_energy_meV_per_magnetic_atom": 0.074, "easy_axis": "c", "direction_is_clear_of_the_k_point_error": true, "spin_magnetisation_T": 0.12, "orbital_moments_μB": {"spins along c": {"Zr": -0.003, "Ti": -0.03}, "spins along a": {"Zr": -0.002, "Ti": -0.027}}}, "structure": {"cell": {"a": 7.105, "c": 5.779}, "sites": [["Zr", "2a", 0, 0, 0], ["Ti", "4d", 0, 0.5, 0.25], ["In", "8h", 0.2979, 0.2979, 0]], "relaxed_in": "r²SCAN", "starting_structure": "a calculated one from the Alexandria database"}, "ground_state": {"method": "r²SCAN", "program": "dft", "energy_above_hull_meV_per_atom": 70, "magnetic_order": "ferromagnetic", "kind_of_order_is_decided_in_this_method": false}, "notes_on_the_results": {"notes": ["Spin–orbit coupling is added to the collinear state by second variation. In r²SCAN the spin moments within atomic spheres are Zr −0.15, Ti 0.74 μB.", "The easy axis is c. Spins at right angles to it, along a, cost 0.074 meV per magnetic atom more, so K = 0.164 MJ/m³, to within about 0.010 from the k-points and how they are summed.", "In meV per magnetic atom, the energy along a less that along c is made of +0.073 from spin–orbit coupling in second variation with smearing, −0.005 from removing the smearing and +0.006 from the dipolar fields between the atoms (without a sample's shape). Half the change in each element's spin–orbit energy is Zr −0.001, Ti +0.016, In +0.059. That splits what two elements cause together equally between them, and would add up to the first part if second order were exact.", "Orbital moments are means over a site's atoms, projected on orthogonalised (Löwdin) atomic orbitals, in second variation, and positive where parallel to the atom's spin.", "The anisotropy field 2|K|/M would be 3.39 T and the hardness 3.74, but no field, magnetic hardness or energy product is given as a value where μ₀M is under 0.2 T.", "The dipolar part is summed over the spin density of the run without spin–orbit coupling. It leaves out each atom's field on itself, taking an atom to be all the points that lie nearest to it.", "In its projected form, r²SCAN sees the spin density only along the direction that is being tested, so a tilt of the spins away from that direction has no exchange field.", "The finest k-mesh has 2,744 points. The directions' energies are summed on it by tetrahedra, which have no smearing but converge more slowly with the k-mesh. The density, the spin and orbital moments and the elements' shares have a Gaussian smearing of 0.1 eV. The PAW data and the cutoff, of 396 eV, are the defaults of the DFT code.", "The remaining notes are on the crystal's structure and ground state.", "The magnetic order is undecided, since the lowest states are too close to rank with confidence. DFT often gives a metal weak moments that the real one lacks, so this one's may not be real."]}, "run_times": {"this_property": ["r²SCAN single point (7 atoms, 7×7×7 k-mesh, spin-polarised): 15 s on 4 vCPUs (Intel Xeon).", "NumPy and SciPy, dipolar sum over the spin density: 3 s on 4 vCPUs (Intel Xeon).", "r²SCAN single point with force-theorem magnetic anisotropy, continued from the converged state (7 atoms, 7×7×7 k-mesh, 14×14×14 k-mesh for the non-self-consistent bands, spin-polarised): 88 s on 4 vCPUs (Intel Xeon).", "Together these used 7.1 vCPU-minutes."]}}